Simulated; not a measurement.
{"material": "amorphous Bi₆₉Si₁₆Nb₁₅ oxide", "family": "optical oxide films and glasses", "design": {"base": "Bi", "second": "Nb", "second_percent": 15, "third": "Si", "third_percent": 16, "fourth": null, "fourth_percent": 0}, "nominal_atomic_percent": {"Bi": 25.27, "Nb": 5.49, "O": 63.37, "Si": 5.86}, "method": "One cell of this glass, which learned potentials quenched from the melt and DFT then relaxed. One cell's values scatter about the glass's. Springs kept the hot anions from pairing. So fast a quench leaves more disorder than a real glass has, and the composition may really crystallise or unmix. VASP then calculated the cells in r²SCAN+rVV10 at one k-point, without spin. A cell counts as relaxed if no force is over 0.15 eV/Å. A learned potential proposes how the ions follow a strain or a field, and directions in which it slides are pinned. That can leave one cell's modulus a fifth too high. The moduli are Voigt's averages, an upper bound. Neighbours are counted within 1.32 times the cation's usual distance to its three nearest anions, and their means are over the cations. The mean bond length averages each kind of bond's median. The formation energy is from the elements' crystals and molecules, whose runs had their own cutoff and k-meshes, with no correction. The electrons' responses are plain r²SCAN's. The spectrum is of independent electrons on a finer mesh, with the empty bands raised by HSE06's shift. Tauc's line is fitted where α is 30,000 to 200,000 per cm, and no gap is given where it ends well below the cells' lowest transitions. The index is at 633 nm, from ε∞ in a finite field, with that spectrum's dispersion.", "check_against_measurements": {"summary": "Against measurements on dense films and bulk glasses of oxides and oxynitrides, this method's mean error, and its root-mean-square error in a change, were: density 1% low and 5% (45 cases); Young's modulus 18% low and 21% (29 cases); index 1% high and 3% (34 cases); dielectric constant κ 3% low and 37% (76 cases); Tauc gap 13% low and 23% (31 cases, and 1 with no value). Over amorphous materials of all sorts, they were 1% high and 2% for 50 bond lengths, and 1% high and 13% for 53 coordination numbers. No formation energy or thermal conductivity was compared.", "properties": {"density": {"bar": "met", "least_change_taken_as_resolved": "12%"}, "Young's modulus": {"bar": "missed, with an error in a change of 21% (23% among films), against a bar of 11% and 64% for predicting no change", "least_change_taken_as_resolved": "26%"}, "refractive index": {"bar": "missed, with an error in a change of 4.1% among films, against a bar of 3.5% and 19% for predicting no change", "least_change_taken_as_resolved": "7%"}, "dielectric constant κ": {"bar": "missed, with an error in a change of 37% (45% among films), against a bar of 15% and 90% for predicting no change", "least_change_taken_as_resolved": "57%"}, "Tauc gap": {"bar": "missed, with an error in a change of 23%, against a bar of 9% and 39% for predicting no change", "least_change_taken_as_resolved": "26%"}, "mean bond length": {"bar": "missed, with an error in a change of 2.7% among films, against a bar of 2% and 22% for predicting no change", "least_change_taken_as_resolved": "4%"}, "mean coordination number": {"bar": "missed, with an error in a change of 13% (15% among films), against a bar of 10% and 69% for predicting no change", "least_change_taken_as_resolved": "17%"}}}, "atoms_in_the_cell": {"Bi": 25, "Nb": 5, "O": 62, "Si": 6}, "density_g_per_cm3": 7.142, "youngs_modulus_gpa": 43.341, "mean_coordination": 5.139, "mean_bond_length_angstrom": 2.172, "formation_energy_ev_per_atom": -1.913, "bulk_modulus_gpa": 34.132, "shear_modulus_gpa": 16.82, "failures": [], "structure_from_the_learned_potential": {"cubic_cell_side_angstrom": 11.829, "positions_angstrom": {"Bi": [[10.817, 6.693, 4.884], [2.246, 7.624, 10.096], [9.915, 10.321, 4.165], [7.678, 1.08, 10.117], [8.081, 0.924, 6.179], [10.338, 0.453, 1.538], [1.316, 10.786, 10.722], [5.115, 0.106, 0.987], [5.698, 5.569, 0.059], [9.036, 7.732, 0.492], [5.107, 10.444, 6.622], [6.799, 7.732, 9.234], [1.366, 8.84, 6.485], [10.45, 7.32, 8.527], [10.686, 11.003, 8.097], [1.264, 5.261, 7.241], [11.708, 1.917, 10.298], [2.152, 2.307, 1.446], [4.665, 1.84, 4.756], [6.917, 7.069, 3.804], [0.667, 9.154, 2.206], [11.61, 1.521, 5.17], [8.74, 3.898, 11.778], [6.237, 4.175, 8.466], [3.004, 6.487, 2.703]], "Nb": [[3.771, 2.176, 9.926], [11.074, 5.417, 1.719], [4.626, 6.812, 6.286], [5.433, 8.723, 0.85], [1.997, 0.656, 7.75]], "O": [[11.243, 11.664, 10.567], [3.19, 5.671, 0.581], [10.754, 11.418, 6.0], [1.187, 3.802, 5.67], [0.846, 7.058, 1.987], [5.847, 6.338, 7.606], [4.548, 3.92, 9.76], [8.645, 7.927, 10.247], [1.595, 0.764, 5.903], [7.611, 6.169, 0.863], [2.565, 9.273, 3.406], [4.353, 10.046, 0.053], [11.565, 8.92, 4.136], [5.142, 7.001, 1.785], [5.33, 7.512, 11.079], [3.818, 8.467, 6.682], [5.099, 9.574, 2.652], [11.817, 1.181, 8.088], [9.578, 1.977, 10.982], [8.005, 3.115, 6.258], [6.906, 5.683, 9.857], [5.678, 3.626, 5.146], [7.372, 2.568, 1.039], [8.437, 7.746, 7.562], [9.96, 6.584, 2.663], [8.471, 0.797, 2.763], [7.136, 9.236, 0.724], [6.476, 8.195, 5.726], [2.673, 4.499, 3.444], [11.301, 0.18, 3.476], [7.804, 3.225, 3.608], [10.307, 10.146, 1.869], [1.137, 6.844, 5.631], [3.085, 2.214, 8.035], [5.893, 1.502, 2.979], [2.059, 0.953, 9.835], [0.02, 4.987, 3.656], [0.642, 1.228, 0.578], [4.905, 6.534, 4.421], [3.527, 11.649, 2.38], [10.47, 6.035, 0.048], [1.41, 5.731, 10.417], [4.221, 10.927, 4.783], [7.634, 5.463, 4.965], [7.958, 10.228, 6.545], [5.92, 0.785, 6.136], [8.892, 8.225, 4.949], [2.414, 3.361, 11.144], [8.508, 0.827, 8.21], [3.387, 5.566, 6.682], [3.414, 11.28, 7.568], [1.419, 7.485, 8.19], [1.076, 10.646, 8.505], [5.284, 1.227, 9.613], [0.986, 2.502, 3.472], [0.938, 4.408, 0.987], [0.593, 8.694, 10.72], [3.829, 1.4, 0.024], [10.134, 3.797, 1.631], [7.4, 3.095, 9.934], [11.054, 8.848, 7.158], [10.844, 5.821, 7.076]], "Si": [[7.995, 8.651, 6.254], [1.996, 4.855, 11.65], [3.804, 10.312, 3.333], [7.433, 2.024, 2.582], [1.256, 4.007, 4.071], [7.29, 3.882, 5.013]]}}, "structure_relaxed_by_dft": {"cubic_cell_side_angstrom": 11.678, "positions_angstrom": {"Bi": [[10.743, 6.654, 4.95], [2.171, 7.552, 10.103], [9.74, 10.194, 4.071], [7.564, 1.03, 10.064], [8.003, 0.979, 6.133], [10.135, 0.41, 1.344], [1.265, 10.691, 10.613], [5.056, 0.075, 1.031], [5.544, 5.419, 0.067], [8.942, 7.733, 0.53], [5.13, 10.308, 6.579], [6.787, 7.612, 9.102], [1.452, 8.76, 6.413], [10.458, 7.216, 8.527], [10.489, 10.804, 7.982], [1.368, 5.153, 7.233], [11.518, 1.946, 10.108], [2.112, 2.254, 1.44], [4.511, 1.872, 4.75], [6.937, 6.994, 3.628], [0.689, 9.105, 2.177], [11.415, 1.525, 5.101], [8.623, 3.997, 11.623], [6.161, 4.07, 8.341], [2.978, 6.404, 2.749]], "Nb": [[3.72, 2.16, 9.79], [10.913, 5.391, 1.788], [4.67, 6.698, 6.183], [5.308, 8.597, 0.713], [1.96, 0.626, 7.6]], "O": [[11.007, 11.529, 10.37], [3.117, 5.585, 0.548], [10.58, 11.255, 5.882], [1.221, 3.678, 5.646], [0.826, 7.026, 1.894], [5.962, 6.201, 7.44], [4.456, 3.921, 9.716], [8.652, 7.861, 10.096], [1.578, 0.697, 5.747], [7.46, 6.148, 0.927], [2.654, 9.024, 3.404], [4.144, 9.89, 0.022], [11.467, 8.868, 4.124], [4.996, 6.957, 1.756], [5.134, 7.359, 10.859], [3.837, 8.321, 6.662], [5.135, 9.556, 2.536], [11.62, 1.148, 7.91], [9.424, 1.958, 10.995], [7.877, 3.187, 6.372], [6.867, 5.578, 9.775], [5.613, 3.643, 5.083], [7.083, 2.975, 1.154], [8.402, 7.623, 7.465], [9.8, 6.568, 2.72], [8.071, 0.704, 2.242], [6.999, 9.172, 0.469], [6.4, 8.125, 5.658], [2.755, 4.314, 3.429], [11.001, 0.243, 3.365], [7.79, 2.811, 3.814], [10.192, 9.89, 1.768], [1.267, 6.739, 5.578], [3.048, 2.201, 7.885], [5.646, 1.578, 2.884], [1.981, 0.969, 9.685], [0.13, 4.988, 3.652], [0.595, 1.167, 0.518], [4.892, 6.439, 4.313], [3.389, 11.472, 2.361], [10.35, 5.996, 0.089], [1.274, 5.656, 10.296], [4.238, 10.798, 4.731], [7.666, 5.34, 4.721], [7.919, 10.121, 6.474], [5.855, 0.825, 6.095], [8.784, 8.111, 4.856], [2.277, 3.286, 10.955], [8.456, 0.767, 8.175], [3.486, 5.403, 6.627], [3.386, 11.11, 7.503], [1.441, 7.392, 8.14], [1.057, 10.498, 8.372], [5.269, 1.253, 9.415], [0.936, 2.454, 3.421], [0.888, 4.316, 1.027], [0.434, 8.612, 10.605], [3.794, 1.388, 11.665], [9.935, 3.797, 1.715], [7.348, 3.059, 9.84], [10.951, 8.655, 6.991], [10.814, 5.669, 7.066]], "Si": [[7.925, 8.531, 6.182], [1.897, 4.772, 11.506], [3.807, 10.156, 3.301], [7.212, 2.049, 2.488], [1.306, 3.925, 4.053], [7.234, 3.81, 5.002]]}}, "run_times": ["melt and quench on the learned potential PET-MAD-S 1.6 (with VASP's single points, to correct its pressure), 6 runs (98 to 104 atoms): 8,145 to 8,751 s each on 4 vCPUs (AMD EPYC).", "r²SCAN+rVV10 relaxation in VASP, 6 runs (98 to 104 atoms): 1,022 to 5,198 s each on 16 vCPUs (AMD EPYC, Intel Xeon).", "r²SCAN response to a field in VASP, 4 runs (98 to 104 atoms): 1,522 to 5,020 s each on 16 vCPUs (AMD EPYC, Intel Xeon).", "r²SCAN response to a field in VASP (again, by damped steps, as the Born charges had missed their sum rule), 2 runs (98 to 104 atoms): 4,640 to 5,864 s each on 16 vCPUs (AMD EPYC).", "r²SCAN+rVV10 force constants in VASP, 2 runs (98 to 104 atoms): 542 to 552 s each on 16 vCPUs (AMD EPYC, Intel Xeon).", "r²SCAN+rVV10 elastic constants in VASP, 6 runs (98 to 104 atoms): 993 to 1,726 s each on 16 vCPUs (AMD EPYC, Intel Xeon).", "HSE06 levels in VASP, 4 runs (98 to 104 atoms): 254 to 333 s each on 16 vCPUs (AMD EPYC, Intel Xeon).", "r²SCAN optical spectrum in VASP, 4 runs (98 to 104 atoms): 639 to 984 s each on 16 vCPUs (AMD EPYC, Intel Xeon).", "r²SCAN response to a field in VASP (again, by damped steps, as the Born charges had missed their sum rule), with no result, 2 runs: 3,748 to 8,780 s each on 16 vCPUs (AMD EPYC)."]}